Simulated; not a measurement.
{"formula": "Y3CuAu2", "space_group": "P-3m1", "property": "plasma frequency and Fermi velocity", "method": {"name": "r²SCAN", "program": "The DFT code and BoltzTraP2 26.3.1", "known_error": "In our tests on 28 metals, its plasma frequencies missed the measured ones by 13% in the median and were mostly too high, most of all in the magnets Fe and FeSn, at 1.7 and 2.6 times the measured."}, "notes": ["BoltzTraP2 interpolated the bands from 619 irreducible k-points. The sums over the Fermi surface are at 300 K, without spin–orbit coupling. The plasma frequency is Drude's, unscreened. All electrons are taken to have one mean free path λ, which isn't calculated. Correlations that make electrons heavier are left out."], "structure": {"cell": {"a": 5.017, "c": 12.33}, "sites": [["Y", "2c", 0, 0, 0.2466], ["Y", "2d", "1/3", "2/3", 0.0816], ["Y", "2d", "1/3", "2/3", 0.5853], ["Cu", "2d", "1/3", "2/3", 0.8316], ["Au", "1a", 0, 0, 0], ["Au", "1b", 0, 0, 0.5], ["Au", "2d", "1/3", "2/3", 0.325]], "relaxed_in": "r²SCAN", "starting_structure": "a calculated one from the Alexandria database"}, "values": {"plasma_frequency_eV": 4.3, "rms_fermi_velocity_1e5_m_per_s": 5.53, "resistivity_times_mean_free_path_1e-16_ohm_m2": 15.3, "lowest_plasma_frequency_eV": 4.12, "highest_plasma_frequency_eV": 4.39, "resistivity_times_mean_free_path_along_best_axis_1e-16_ohm_m2": 14.8, "resistivity_times_mean_free_path_along_worst_axis_1e-16_ohm_m2": 16.4}, "ground_state": {"method": "r²SCAN", "program": "dft", "energy_above_hull_meV_per_atom": 34, "magnetic_order": "none"}, "notes_on_the_results": {"notes": ["The plasma frequency is 4.39 eV in the ab plane and 4.12 along c, with a root mean square of 4.30. On their own k-mesh, these sums have 0.52 states per eV and atom at the Fermi level.", "The resistivity times λ is 14.8 × 10⁻¹⁶ Ω m² in the ab plane and 16.4 along c, with a harmonic mean of 15.3."]}, "run_times": {"this_property": ["r²SCAN single point with band energies (12 atoms, 243 k-points, bands at 31 k-points): 24 s on 4 vCPUs (AMD EPYC).", "r²SCAN single point with band energies, 6 runs (12 atoms, 243 k-points): from 15 s (bands at 96 k-points) to 38 s (bands at 619 k-points) on 16 vCPUs (AMD EPYC), summing to 2.3 min.", "BoltzTraP2, band interpolation and Boltzmann transport, 4 runs (12 atoms, 8 bands): from 3 s (31 irreducible k-points) to 5 s (619 irreducible k-points) on 4 vCPUs (AMD EPYC), summing to 15 s.", "Together these used 39 vCPU-minutes."]}}